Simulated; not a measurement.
{"formula": "Sb2Se", "space_group": "P-3m1", "property": "relaxed structure and formation energy", "method": {"name": "r²SCAN+rVV10", "program": "dft", "known_error": "On layered crystals in our tests, it missed measured formation enthalpies by 0.08 eV per atom and volumes by 1.9% on average. Its competing phases and elements may have used any of our builds. Put on one zero, their energies agreed within 0.13 meV per atom in nine of ten, but about one magnetic run in fifty ended in another state."}, "notes": ["A learned potential took the relaxation's first steps, and DFT finished it. No distortion of lower symmetry was looked for, except any that an order of spins or orbitals brings, so the crystal may be unstable against one.", "The values with spin–orbit coupling rest on a further run, with no atom moved. All the others leave it out.", "The hull is built from a list of measured and predicted phases of these elements, in the same method. Most of those were relaxed by a learned potential and then loosely by DFT, which in a few left the potential's cell as it was.", "A label such as Sb1 counts that element's sites, in the structure's order.", "The formation energy is relative to rhombohedral Sb and trigonal Se.", "Our list of phases has no other structure of this formula, so none was compared."], "caution": "Some of these results are doubtful; see the notes after them.", "structure": {"cell": {"a": 4.173, "c": 17.314}, "sites": [["Sb", "2c", 0, 0, 0.3368], ["Sb", "2d", "1/3", "2/3", 0.1031], ["Sb", "2d", "1/3", "2/3", 0.4276], ["Se", "1a", 0, 0, 0], ["Se", "2d", "1/3", "2/3", 0.8112]], "relaxed_in": "r²SCAN+rVV10", "before_relaxation": {"source": "a calculated one, made by putting other elements into a structure from the Materials Project or the Crystallography Open Database and relaxing it with the learned potential PET-OMat", "space_group": "P-3m1", "cell": {"a": 4.231, "c": 17.725}, "sites": [["Sb", "2c", 0, 0, 0.3403], ["Sb", "2d", "1/3", "2/3", 0.1016], ["Sb", "2d", "1/3", "2/3", 0.4289], ["Se", "1a", 0, 0, 0], ["Se", "2d", "1/3", "2/3", 0.8151]]}}, "values": {"formation_energy_eV_per_atom": -0.14, "energy_above_hull_meV_per_atom": 20, "cohesive_energy_eV_per_atom": 2.9, "band_gap_eV": 0.0, "states_at_fermi_level_per_eV_per_atom": 0.04, "unenhanced_sommerfeld_coefficient_mJ_per_K2_per_mol_of_atoms": 0.1, "density_g_per_cm3": 6.15, "volume_Å3_per_atom": 29.01, "magnetic_order": "none", "formation_energy_with_spin_orbit_eV_per_atom": -0.136, "band_gap_with_spin_orbit_eV": 0.0, "states_at_fermi_level_with_spin_orbit_per_eV_per_atom": 0.04, "dimensions_of_bonding": 2, "is_polar": false, "nearest_neighbours_Å": {"Sb–Se": 2.83, "Sb–Sb": 2.88}, "neighbours": {"Sb1": "3 Sb at 2.88 Å [trigonal pyramid]", "Sb2": "6 Se (3 at 2.83 and 3 at 3.00 Å) [SbSe₆ octahedron, angles 88 to 95°]", "Sb3": "3 Sb at 2.88 Å [trigonal pyramid]", "Se1": "6 Sb at 3.00 Å [SeSb₆ octahedron]", "Se2": "3 Sb at 2.83 Å [SeSb₃ trigonal pyramid]"}, "lowest_mixture_of_other_formulas": [{"formula": "Sb2Se3", "space_group": "Pnma", "share_of_atoms": 0.556, "formation_energy_eV_per_atom": -0.289, "structure_is_from": "the Materials Project"}, {"formula": "Sb", "share_of_atoms": 0.444}], "energy_above_that_mixture_meV_per_atom": 20}, "notes_on_the_results": {"notes": ["The states at the Fermi level are averaged over about 0.1 eV. Its bands overlap so little that this average may be what gives it most of them, so they and the Sommerfeld coefficient are only rough.", "Through its 6 Se, Sb2 shares edges with 9 Sb, and corners with 3 Sb (Sb–Se–Sb 180°).", "The strongest bonds, judged by their lengths, form layers, and the shortest contact between those is Sb–Sb at 3.48 Å.", "No moments survive from a start with parallel spins.", "It has no gap, as the valence and conduction bands overlap, by at least 0.13 eV.", "With spin–orbit coupling any gap is at most 0.03 eV.", "Its bands, in r²SCAN+rVV10, touch or overlap only slightly, and that functional can close a real gap."]}, "run_times": {"relaxation_and_ground_state": ["The learned potential PET-MAD, first guess at the structure, which DFT may not use (9 atoms): 13 s on 4 vCPUs (Intel Xeon).", "r²SCAN+rVV10 single point, 3 runs (9 atoms): from 5 s (72 k-points, light settings) to 8 s (72 k-points, spin-polarised, light settings) on 4 vCPUs, summing to 20 s.", "r²SCAN+rVV10 relaxation, 3 runs (9 atoms): from 8 s (98 k-points, 2 steps) to 23 s (441 k-points, 5 steps) on 4 vCPUs, summing to 47 s.", "r²SCAN+rVV10 relaxation (9 atoms, 225 k-points, 7 steps): 11 s on 16 vCPUs (AMD EPYC).", "r²SCAN+rVV10 single point with band energies, 3 runs (9 atoms, 225 k-points): from 16 s (bands at 41 k-points) to 58 s (bands at 115 k-points) on 4 vCPUs (Intel Xeon), summing to 1.7 min.", "r²SCAN+rVV10 single point with band energies (9 atoms, 225 k-points, bands at 310 k-points): 3 s on one H100 GPU.", "r²SCAN+rVV10 single point with density of states (9 atoms, 98 k-points, 784-point k-mesh for the density of states): 6 s on 16 vCPUs (AMD EPYC).", "r²SCAN+rVV10+SOC single point with density of states (9 atoms, 98 k-points, 784-point k-mesh for the density of states): 8 s on one H100 GPU.", "r²SCAN+rVV10+SOC single point with band energies (9 atoms, 98 k-points, bands at 12 k-points): 28 s on 4 vCPUs (Intel Xeon 6975P-C).", "Together these used 18 vCPU-minutes and 11 s of an H100."]}}